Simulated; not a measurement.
{"material": "amorphous Ho₀.₇Ge₀.₃O₁.₆₅ on 4H-SiC", "family": "amorphous insulators on GaN and silicon carbide", "design": {"channel": "4H-SiC", "host": "Ho", "guest": "Ge", "share": 0.3, "nitrogen": 0}, "what": "one cell of amorphous Ho₀.₇Ge₀.₃O₁.₆₅", "formula": "Ho28Ge12O66", "method": "Quenched from the melt with the learned potential PET-MAD, which also gave the vibrations, and relaxed with its cell in r²SCAN (our DFT code). The gap with vibrations is from one snapshot, so its difference from the gap at rest is noisy. A gap is at Γ. It passes over one filled level for every 20 anions, and up to as many empty ones that are spread over fewer than ten atoms. The optical permittivity is from r²SCAN in VASP.", "check_against_measurements": {"summary": "Barriers for holes were compared with 18 photoemission values from three groups, mostly of simple oxides on GaN. A change of insulator within one group's values was 0.63 eV off, against 1.03 eV for predicting no change, but among the metal oxides alone it was hardly better than predicting no change. Barriers for electrons failed the same check (1.6 eV off, no better than no change), and oxynitrides, the interface's own dipole and the other properties are unchecked.", "properties": {"barrier for holes": {"bar": "missed, with an error in a change of 0.63 eV, where 0.5 was allowed and predicting no change gives 1.03", "least_change_taken_as_resolved": "0.65 eV"}}, "failed": {"barrier for electrons": "an error in a change of 1.63 eV, against a bar of 0.50 and 1.60 for predicting no change"}}, "known_limit": "Against 12 measured cases on GaN and SiC, ten of this method's conduction edges were within about 0.8 eV, as often high as low. MgO's was about 3 eV too low, and that of an oxide of Al and Ti 1.5 eV too high. So a change in the barrier for electrons between insulators was no better than predicting none. Where our DFT code holds a lanthanide's 4f shell in the core, it uses pslibrary's PAW files with an added f projector. That projector was set by agreement with VASP, so a repeat in VASP isn't wholly independent.", "caveats": ["The learned potential treated Ho as Y. DFT has Ho with its 4f shell in the core, so the edges leave out any 4f levels.", "By our own rule, a cell is partly crystallised if its cations' strongest Bragg peak is over half a perfect crystal's. Glassy ones have 0.15 to 0.4 of it, and some lie between.", "The hybrid's gaps of these glasses can miss those of real films by about 2 eV either way. Silica's is 9.9 eV against a measured 8.9 (Afanas'ev and Stesmans, 2000), and MgO's barriers on GaN are 2.3 eV for holes and 0.1 for electrons, against a measured 1.2 and 2.8 (Supardan and colleagues, 2019)."], "quench_ps": 13.8, "partly_crystallised": false, "density_g_cm3": 7.317, "optical_permittivity_zz": 3.51, "gap_ev": {"r2scan": 3.956, "hse06": 5.024, "dielectric_dependent_pbe0": 6.097, "dielectric_dependent_pbe0_with_vibrations": 5.977}, "cations": {"Ge": {"anions_around": 4.333, "median_bond_angstrom": 1.77}, "Ho": {"anions_around": 6.536, "median_bond_angstrom": 2.291}}, "largest_force_left_ev_angstrom": 0.045, "structure_from_learned_potential": {"lattice_angstrom": [[11.465, 0.0, 0.0], [0.0, 11.465, 0.0], [0.0, 0.0, 11.465]], "sites_fractional": [["O", 0.6391, 0.5909, 0.9927], ["Ge", 0.9129, 0.6585, 0.6107], ["Ho", 0.246, 0.7649, 0.0897], ["Ho", 0.2074, 0.7634, 0.4426], ["Ge", 0.9505, 0.1787, 0.5883], ["Ge", 0.3447, 0.4965, 0.5857], ["O", 0.3762, 0.11, 0.2562], ["O", 0.1808, 0.9781, 0.1514], ["O", 0.4849, 0.8027, 0.8062], ["O", 0.6355, 0.6796, 0.2515], ["O", 0.0557, 0.7789, 0.069], ["O", 0.2678, 0.1397, 0.8058], ["Ho", 0.0819, 0.4372, 0.7488], ["Ho", 0.9755, 0.9131, 0.5969], ["O", 0.4873, 0.4285, 0.5602], ["Ho", 0.6934, 0.206, 0.0544], ["Ge", 0.742, 0.9329, 0.9391], ["Ho", 0.9941, 0.2582, 0.2795], ["Ge", 0.2645, 0.5458, 0.9246], ["Ho", 0.5189, 0.4569, 0.0915], ["O", 0.1441, 0.1498, 0.3306], ["O", 0.6515, 0.3746, 0.3691], ["O", 0.426, 0.5632, 0.2226], ["O", 0.4184, 0.0584, 0.037], ["O", 0.5855, 0.1236, 0.4764], ["Ge", 0.4143, 0.1969, 0.1193], ["Ho", 0.9316, 0.1821, 0.8693], ["O", 0.88, 0.5795, 0.0505], ["O", 0.3332, 0.1227, 0.5128], ["Ho", 0.0166, 0.6124, 0.1757], ["O", 0.3801, 0.5886, 0.7048], ["O", 0.678, 0.9675, 0.8028], ["Ho", 0.6706, 0.139, 0.6468], ["O", 0.8065, 0.2273, 0.2306], ["O", 0.4716, 0.7365, 0.4158], ["Ho", 0.6744, 0.7583, 0.4362], ["O", 0.3497, 0.675, 0.9407], ["Ho", 0.8358, 0.426, 0.5023], ["Ho", 0.7502, 0.7095, 0.0977], ["O", 0.4865, 0.0275, 0.6787], ["O", 0.7047, 0.3979, 0.112], ["O", 0.001, 0.269, 0.7048], ["O", 0.2947, 0.9228, 0.3628], ["Ho", 0.263, 0.493, 0.2926], ["Ho", 0.2884, 0.7613, 0.7602], ["O", 0.4184, 0.7955, 0.1742], ["O", 0.807, 0.0609, 0.9927], ["O", 0.7139, 0.3288, 0.6096], ["O", 0.3132, 0.3569, 0.4116], ["Ho", 0.5189, 0.6194, 0.8485], ["O", 0.9276, 0.5143, 0.6633], ["O", 0.0375, 0.0106, 0.9135], ["O", 0.8539, 0.8327, 0.9628], ["O", 0.794, 0.6217, 0.516], ["O", 0.8758, 0.4417, 0.3076], ["O", 0.0971, 0.4104, 0.2238], ["O", 0.8262, 0.8817, 0.4593], ["Ho", 0.1215, 0.3482, 0.0417], ["O", 0.2197, 0.4009, 0.8793], ["Ho", 0.7978, 0.4631, 0.9217], ["Ho", 0.5184, 0.9571, 0.1642], ["O", 0.768, 0.2786, 0.8954], ["O", 0.2779, 0.5793, 0.4765], ["O", 0.8294, 0.1563, 0.4914], ["Ho", 0.3809, 0.2831, 0.8599], ["O", 0.9822, 0.3824, 0.9101], ["O", 0.2321, 0.8647, 0.9194], ["O", 0.6435, 0.877, 0.0415], ["O", 0.0328, 0.7113, 0.5332], ["O", 0.0576, 0.8941, 0.4009], ["O", 0.4168, 0.47, 0.93], ["Ge", 0.2373, 0.0387, 0.2833], ["Ho", 0.2315, 0.0471, 0.9655], ["Ho", 0.984, 0.9848, 0.092], ["Ho", 0.2534, 0.0254, 0.6579], ["O", 0.5326, 0.2686, 0.738], ["O", 0.3254, 0.8559, 0.5925], ["O", 0.8976, 0.7675, 0.7176], ["O", 0.8855, 0.739, 0.2584], ["O", 0.8701, 0.0832, 0.696], ["O", 0.1807, 0.6729, 0.2718], ["O", 0.2804, 0.2357, 0.0421], ["O", 0.0185, 0.1879, 0.0852], ["O", 0.0786, 0.087, 0.5742], ["Ho", 0.4758, 0.2649, 0.3915], ["Ge", 0.7508, 0.3714, 0.2562], ["Ge", 0.5913, 0.3936, 0.6736], ["Ho", 0.1948, 0.25, 0.5022], ["O", 0.8797, 0.9856, 0.2525], ["O", 0.2431, 0.392, 0.6388], ["O", 0.597, 0.1291, 0.2016], ["O", 0.6099, 0.853, 0.5891], ["O", 0.5141, 0.2672, 0.0093], ["O", 0.6037, 0.9218, 0.3374], ["Ge", 0.9226, 0.8643, 0.3392], ["Ge", 0.4828, 0.6962, 0.2708], ["O", 0.1947, 0.5469, 0.0649], ["O", 0.1542, 0.6207, 0.8261], ["Ge", 0.558, 0.9019, 0.723], ["Ho", 0.0342, 0.8097, 0.8731], ["Ho", 0.4586, 0.9566, 0.4782], ["Ho", 0.7243, 0.0749, 0.3475], ["O", 0.6467, 0.5005, 0.7661], ["O", 0.1246, 0.8757, 0.7089], ["O", 0.432, 0.3264, 0.2091], ["O", 0.999, 0.3027, 0.4796]]}, "structure_after_r2scan": {"lattice_angstrom": [[11.312, 0.128, -0.223], [0.128, 11.384, -0.209], [-0.223, -0.209, 11.544]], "sites_fractional": [["O", 0.6371, 0.587, 0.0002], ["Ge", 0.9214, 0.6622, 0.6006], ["Ho", 0.2477, 0.764, 0.0859], ["Ho", 0.2137, 0.7664, 0.4393], ["Ge", 0.9484, 0.1767, 0.5889], ["Ge", 0.3383, 0.4922, 0.5854], ["O", 0.3762, 0.1165, 0.2602], ["O", 0.1865, 0.9829, 0.1476], ["O", 0.4853, 0.8002, 0.7988], ["O", 0.6394, 0.6855, 0.2508], ["O", 0.0545, 0.7852, 0.067], ["O", 0.267, 0.1349, 0.8098], ["Ho", 0.0773, 0.4332, 0.7512], ["Ho", 0.9799, 0.9149, 0.5948], ["O", 0.4826, 0.4196, 0.564], ["Ho", 0.6962, 0.2002, 0.0594], ["Ge", 0.7421, 0.9265, 0.939], ["Ho", 0.9968, 0.2758, 0.2753], ["Ge", 0.266, 0.5446, 0.9193], ["Ho", 0.5182, 0.4572, 0.0911], ["O", 0.1374, 0.1507, 0.3276], ["O", 0.6489, 0.3678, 0.3754], ["O", 0.4284, 0.5672, 0.2197], ["O", 0.4196, 0.0574, 0.0387], ["O", 0.5819, 0.122, 0.4773], ["Ge", 0.4179, 0.1985, 0.1241], ["Ho", 0.9276, 0.1792, 0.8679], ["O", 0.8808, 0.5735, 0.0552], ["O", 0.3293, 0.1194, 0.5115], ["Ho", 0.0274, 0.621, 0.1691], ["O", 0.3769, 0.585, 0.7068], ["O", 0.6718, 0.9705, 0.8078], ["Ho", 0.6718, 0.1333, 0.6457], ["O", 0.8082, 0.221, 0.2363], ["O", 0.4727, 0.7438, 0.4124], ["Ho", 0.6778, 0.7633, 0.4355], ["O", 0.3524, 0.6747, 0.9396], ["Ho", 0.8314, 0.4222, 0.5084], ["Ho", 0.7532, 0.7095, 0.0996], ["O", 0.4788, 0.0278, 0.6773], ["O", 0.7032, 0.3931, 0.1192], ["O", 0.9836, 0.272, 0.708], ["O", 0.2963, 0.9241, 0.3598], ["Ho", 0.2724, 0.4925, 0.2922], ["Ho", 0.2852, 0.7608, 0.7585], ["O", 0.4197, 0.801, 0.1708], ["O", 0.8114, 0.054, 0.9958], ["O", 0.7131, 0.3236, 0.6147], ["O", 0.3072, 0.3542, 0.4123], ["Ho", 0.5184, 0.6194, 0.8527], ["O", 0.9379, 0.5186, 0.6508], ["O", 0.0345, 0.0111, 0.9207], ["O", 0.8442, 0.8119, 0.946], ["O", 0.7947, 0.6236, 0.5106], ["O", 0.8714, 0.4365, 0.32], ["O", 0.0985, 0.4239, 0.2188], ["O", 0.8277, 0.8857, 0.4524], ["Ho", 0.1223, 0.3538, 0.0396], ["O", 0.22, 0.3956, 0.8787], ["Ho", 0.792, 0.4566, 0.9309], ["Ho", 0.5217, 0.9569, 0.1633], ["O", 0.7642, 0.2713, 0.9047], ["O", 0.2816, 0.5794, 0.4739], ["O", 0.8213, 0.1502, 0.4983], ["Ho", 0.3837, 0.2763, 0.8645], ["O", 0.9793, 0.3803, 0.9087], ["O", 0.231, 0.8614, 0.9213], ["O", 0.6472, 0.8795, 0.0444], ["O", 0.0396, 0.7153, 0.5269], ["O", 0.06, 0.8961, 0.3995], ["O", 0.4205, 0.4671, 0.9252], ["Ge", 0.2405, 0.0427, 0.2835], ["Ho", 0.2328, 0.0452, 0.9645], ["Ho", 0.9907, 0.0011, 0.1005], ["Ho", 0.2589, 0.0257, 0.6556], ["O", 0.5328, 0.2646, 0.7424], ["O", 0.3254, 0.8529, 0.591], ["O", 0.9055, 0.7749, 0.7071], ["O", 0.8915, 0.7332, 0.2565], ["O", 0.8734, 0.0763, 0.6964], ["O", 0.1932, 0.6765, 0.2673], ["O", 0.2797, 0.2363, 0.0431], ["O", 0.0153, 0.1991, 0.0897], ["O", 0.0813, 0.0884, 0.576], ["Ho", 0.4746, 0.2645, 0.3913], ["Ge", 0.746, 0.3658, 0.2641], ["Ge", 0.5892, 0.3874, 0.6795], ["Ho", 0.1916, 0.2481, 0.4993], ["O", 0.8715, 0.9777, 0.2441], ["O", 0.2326, 0.3939, 0.6348], ["O", 0.5904, 0.1378, 0.2042], ["O", 0.6143, 0.8608, 0.5878], ["O", 0.5144, 0.2655, 0.0149], ["O", 0.6019, 0.9259, 0.3368], ["Ge", 0.9234, 0.864, 0.3348], ["Ge", 0.4848, 0.7021, 0.2677], ["O", 0.1981, 0.5508, 0.0582], ["O", 0.1526, 0.6195, 0.8226], ["Ge", 0.5547, 0.9016, 0.7208], ["Ho", 0.032, 0.8167, 0.8716], ["Ho", 0.4588, 0.9585, 0.4762], ["Ho", 0.7239, 0.0749, 0.3492], ["O", 0.6474, 0.4963, 0.7739], ["O", 0.1291, 0.8825, 0.713], ["O", 0.4281, 0.3353, 0.2117], ["O", 0.9924, 0.2967, 0.4806]]}, "run_times": ["r²SCAN and HSE06 on the channel's crystal in our DFT code (8 atoms): 8 s on 16 vCPUs (Intel Xeon).", "melt, quench and vibrations of the glass with PET-MAD, 6 runs (106 atoms): 1,699 to 2,194 s each on 4 vCPUs (AMD EPYC).", "r²SCAN relaxation of the glass in our DFT code, 6 runs (106 atoms): 118 to 407 s each on 16 vCPUs (AMD EPYC, Intel Xeon).", "levels of the glass in our DFT code, once with HSE06 and twice with dielectric-dependent PBE0, 6 runs (106 atoms): 286 to 583 s each on 16 vCPUs (AMD EPYC, Intel Xeon).", "melt and quench of the insulator on the channel with PET-MAD, 10 runs (278 atoms): 779 to 1,866 s each on 16 vCPUs (AMD EPYC, Intel Xeon).", "r²SCAN relaxation of the stack in our DFT code, 10 runs (374 atoms): 224 to 546 s each on 16 vCPUs (AMD EPYC, Intel Xeon)."]}